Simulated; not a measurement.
{"formula": "HfCr2Pt9", "space_group": "P4/mmm", "property": "orbital make-up of the electronic states", "method": {"name": "r²SCAN, with Löwdin's projections of the states", "program": "our DFT code", "known_error": "In our tests on 61 crystals, our DFT code and VASP agreed within 0.05 eV on a centre and 1 point on a share nine times in ten, but another choice of orbitals often changes a share by 10 to 60% of itself, and typically moves a centre by 0.1 eV, or by 0.3 for an early metal's d and 0.7 for a metal's p."}, "notes": ["Our DFT code projects the states on free atoms' orbitals, made orthogonal by Löwdin's method, and our own script averages over energy, so counts and shares are approximate.", "A shell's centre is the mean energy of the middle 80% of its filled states, over all its element's atoms, and its marks are the means around their 10% and 90% points. Its count includes its share of the bonds, so a formally empty shell has one too.", "Energies are from the Fermi level, and states are counted down to −12 eV, or −17 for Hf 5d and Cr 3d. A shell may have gaps between its marks, so its centre is a mean and needn't be a level. Weight in a distant band can pull a mark far out, and the centre too.", "Densities of states are of both spins, and are converged to about 5%, except beside narrow peaks and in dips. Those at the Fermi level are averaged over about 0.1 eV, so beside a steep edge they take in its tail.", "The rest of the states lies in shells that aren't named, such as most elements' outer s, or in no orbital, as between the atoms. Most metals' empty p shells aren't projected on, so their neighbours' counts and shares take in part of that weight.", "These states are calculated without spin–orbit coupling, which would split Hf 5d and Pt 5d.", "The remaining notes are on the crystal's structure and ground state.", "r²SCAN puts the magnetic metals Cr, Fe and Co too low in energy beside many of their compounds, so one that has been made can seem unstable, most of all where that element is among its competing phases.", "r²SCAN can give a metal moments that are too large, or that the real one lacks, and can choose the wrong order."], "caution": "The crystal's structure or ground state is in some doubt; see the notes after the results.", "values": {"filled_shells": {"Hf 5d": {"electrons_per_atom": 2.9, "centre_eV": -3.95, "lower_mark_eV": -6.6, "upper_mark_eV": -1.0}, "Cr 3d": {"electrons_per_atom": 4.9, "centre_eV": -2.04, "lower_mark_eV": -5.2, "upper_mark_eV": -0.4}, "Pt 5d": {"electrons_per_atom": 8.9, "centre_eV": -3.64, "lower_mark_eV": -6.0, "upper_mark_eV": -1.1}}, "states_at_the_fermi_level_per_eV_per_atom": 0.97, "mean_states_per_eV_per_atom_in_ranges_from_the_fermi_level": {"−1.5 to 0 eV": 0.95, "−0.3 to 0 eV": 0.98, "0 to 0.3 eV": 0.78, "0 to 1.5 eV": 0.35}, "shares_at_the_fermi_level_percent": {"Pt 5d": 70, "Cr 3d": 24, "Hf 5d": 1, "the rest": 5}, "states_at_the_fermi_level_per_eV_per_atom_of_its_element": {"Hf 5d": 0.15, "Cr 3d": 1.39, "Pt 5d": 0.9}}, "structure": {"cell": {"a": 3.94, "c": 11.798}, "sites": [["Hf", "1a", 0, 0, 0], ["Cr", "2g", 0, 0, 0.3411], ["Pt", "1c", 0.5, 0.5, 0], ["Pt", "2e", 0, 0.5, 0.5], ["Pt", "2h", 0.5, 0.5, 0.335], ["Pt", "4i", 0, 0.5, 0.1704]], "relaxed_in": "r²SCAN", "starting_structure": "a guess, made by putting other elements into another crystal's structure, and relaxing or resizing it with learned potentials"}, "ground_state": {"method": "r²SCAN", "program": "our DFT code", "energy_above_hull_meV_per_atom": 1, "magnetic_order": "ferromagnetic", "kind_of_order_is_decided_in_this_method": false}, "notes_on_the_results": {"notes": ["Within 1.5 eV of the Fermi level the density of states, per eV and atom and averaged over about 0.1 eV, is highest (1.05) at −1.05 eV. Within 1.5 eV of the Fermi level it is lowest (0.12) at +1.10 eV.", "The remaining notes are on the crystal's structure and ground state.", "The magnetic order is undecided, since the lowest states are too close to rank with confidence."]}, "run_times": {"this_property": ["Our DFT code, r²SCAN single point with density of states (12 atoms, 243 k-points, 1,734-point k-mesh for the density of states, spin-polarised): 48 s on 16 vCPUs (AMD EPYC)."]}}